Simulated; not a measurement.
{"formula": "Bi2Ir2O7", "space_group": "Fd-3m", "property": "thermal expansion", "method": {"name": "harmonic phonons by finite displacements in r²SCAN", "program": "Our DFT code for the forces and phonopy 4.13 for the interpolation, with our own scripts for the force constants and sums", "known_error": "In our tests of r²SCAN, 11 of 136 crystals with a measured structure had an imaginary mode, and in 7 crystals whose lowest mode was at 20i to 73i cm⁻¹, VASP's lay within 9 cm⁻¹ of it."}, "notes": ["The electrons are smeared by 0.15 eV, which weakens any anomaly that comes from the Fermi surface.", "In a metal an imaginary mode can depend on the functional: in our test on a compound without moments, one of about 70i cm⁻¹ in r²SCAN was a real 75 in PBEsol.", "The k-points can move a metal's low modes far: in our tests a denser mesh raised one by half in one metal, and made a large imaginary one real in another.", "The vibrations are calculated without spin–orbit coupling, which can shift them with such heavy atoms."], "values": {"mean_linear_expansion_at_300_K_1e-6_per_K": null}, "structure": {"origin_choice": 2, "cell": {"a": 10.333}, "sites": [["Bi", "16c", 0, 0, 0], ["Ir", "16d", 0.5, 0.5, 0.5], ["O", "8a", 0.125, 0.125, 0.125], ["O", "48f", 0.4191, 0.125, 0.125]], "relaxed_in": "r²SCAN", "starting_structure": "a calculated one from the Materials Project"}, "ground_state": {"method": "r²SCAN", "program": "our DFT code", "energy_above_hull_meV_per_atom": 0, "magnetic_order": "none"}, "notes_on_the_results": {"notes": ["No expansion was calculated, since the quasi-harmonic approximation needs every phonon to be real.", "There are imaginary modes at 1 of the 3 wavevectors that were calculated. The lowest calculated mode is 15i cm⁻¹ at L. It has 99% of its kinetic energy on Bi, and moves the atoms mostly across the wavevector. Bi moves furthest. So the crystal, as calculated, would probably distort at 0 K, unless zero-point motion prevents it. Heat can make such a structure stable, which harmonic phonons can't show."]}, "run_times": {"this_property": ["Our DFT code, r²SCAN single point (22 atoms, 6×6×6 k-mesh): 17 s on 4 vCPUs (AMD EPYC).", "Our DFT code, r²SCAN single point, 28 runs: from 9 s (22 atoms, 8×8×8 k-mesh) to 5.9 min (44 atoms, 256 k-points) on 16 vCPUs, summing to 65 min.", "phonopy, phonon spectrum and thermal properties from given force constants (22 atoms): 2 s on 4 vCPUs (Intel Xeon).", "phonopy, phonon density of states from given force constants (22 atoms): 2 s on 4 vCPUs (AMD EPYC).", "Together these used 17 vCPU-hours."]}}